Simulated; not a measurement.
{"formula": "Sc2HfS5", "space_group": "Cmcm", "property": "elastic stiffness", "method": {"name": "r²SCAN, from the stresses under strains of about 1% with the atoms relaxed, at 0 K", "program": "dft", "known_error": "In our tests of r²SCAN on semiconductors and insulators without moments, the bulk modulus was typically 6% from the measured one (167 crystals), and the shear modulus 4%, mostly too high (57)."}, "notes": ["The constants are the independent ones, in Voigt's notation, with x along a and y in the plane of a and b.", "The first three moduli are a polycrystal's, as Hill's means of Reuss's and Voigt's bounds, and they give the sound speeds and the Debye temperature. The hydrostatic bulk modulus is a single crystal's, in the limit of zero pressure. The minimum conductivity is Cahill's estimate of what vibrations alone would carry in the same solid fully disordered, at high temperature, and isn't the crystal's.", "An elastically stable crystal can still have unstable vibrations.", "The values leave out spin–orbit coupling.", "The remaining notes are on the crystal's structure and ground state.", "The gap in r²SCAN is typically 20 to 30% too narrow, by our tests."], "structure": {"cell": {"a": 5.012, "b": 12.272, "c": 12.311}, "sites": [["Sc", "8f", 0, 0.1458, 0.0545], ["Hf", "4c", 0, 0.7997, 0.25], ["S", "4c", 0, 0.2482, 0.25], ["S", "8f", 0, 0.0474, 0.6216], ["S", "8f", 0, 0.3186, 0.5742]], "relaxed_in": "r²SCAN", "starting_structure": "a calculated one from the Alexandria database"}, "values": {"bulk_modulus_GPa": 66.0, "shear_modulus_GPa": 29.9, "young_modulus_GPa": 78.0, "poisson_ratio": 0.3, "elastically_stable": true, "elastic_constants_GPa": {"C11": 155, "C12": 47.4, "C13": 55.3, "C22": 81.9, "C23": 30.6, "C33": 125, "C44": 30.3, "C55": 34.8, "C66": 17.0}, "density_g_per_cm3": 3.76, "hydrostatic_bulk_modulus_GPa": 62.3, "bulk_modulus_bounds_GPa": [62.3, 69.8], "shear_modulus_bounds_GPa": [28.2, 31.7], "universal_anisotropy_index": 0.74, "bulk_over_shear_modulus": 2.21, "young_moduli_along_x_y_z_GPa": [115, 65.6, 102], "linear_compressibilities_along_x_y_z_per_TPa": [1.86, 9.3, 4.9], "longitudinal_sound_speed_km_per_s": 5.31, "transverse_sound_speed_km_per_s": 2.82, "mean_sound_speed_km_per_s": 3.15, "debye_temperature_K": 327, "minimum_lattice_thermal_conductivity_W_per_m_K": 0.74}, "ground_state": {"method": "r²SCAN", "program": "dft", "energy_above_hull_meV_per_atom": 76, "magnetic_order": "none"}, "run_times": {"this_property": ["r²SCAN relaxation in a fixed cell for the elastic constants, 7 runs (16 atoms, 48 k-points): from 9 s to 56 s (both of those: 5 steps) on 16 vCPUs, summing to 2.9 min."]}}